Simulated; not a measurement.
{"formula": "Cs2SrPaSe4", "space_group": "P2/m", "property": "band gap", "method": {"name": "HSE06, without phonons or spin–orbit coupling", "program": "dft", "known_error": "We have no test on such magnets, and in our tests on four magnetic dioxides of actinides HSE06 missed the measured gap by 0.3 eV on average."}, "notes": ["Whether the gap is direct is judged in the zone of the magnetic cell, which is twice as large as the crystal's primitive cell and folds its bands.", "Spin–orbit coupling, which is left out, splits a partly filled f shell, and may change this gap markedly.", "The remaining notes are on the crystal's structure and ground state.", "Few compounds of Pa have been made, so a missing competing phase is likelier than usual.", "A partly filled 5f shell has several states in r²SCAN, and a calculation can end in one that is up to 0.1 eV per atom above the lowest, with another gap and another ranking of the magnetic orders.", "r²SCAN puts the filled 5f levels of protactinium too high and the empty ones too low, so the real gap may be much wider than r²SCAN's.", "r²SCAN+rVV10 can choose the wrong magnetic order, or give one to a crystal that really has none."], "caution": "The crystal's structure or ground state is in some doubt; see the notes after the results.", "values": {"band_gap_eV": 2.18, "gap_type": "indirect, but nearly direct", "least_direct_gap_eV": 2.19, "band_gap_with_spin_orbit_eV": null}, "structure": {"cell": {"a": 7.648, "b": 4.403, "c": 8.677, "beta": 106.9}, "sites": [["Cs", "1a", 0, 0, 0], ["Cs", "1e", 0.5, 0.5, 0], ["Sr", "1f", 0, 0.5, 0.5], ["Pa", "1g", 0.5, 0, 0.5], ["Se", "2m", 0.2553, 0, 0.6922], ["Se", "2n", 0.2886, 0.5, 0.3108]], "relaxed_in": "r²SCAN+rVV10", "starting_structure": "a calculated one from the Alexandria database"}, "ground_state": {"method": "r²SCAN+rVV10", "program": "dft", "energy_above_hull_meV_per_atom": 0, "band_gap_eV": 0.83, "band_gap_with_spin_orbit_eV": 0.67, "magnetic_order": "antiferromagnetic"}, "notes_on_the_results": {"notes": ["HSE06 with spin–orbit coupling isn't set up here for magnets. The change that the coupling makes in r²SCAN+rVV10 would leave a gap of 2.02 eV, but what it does to this partly filled shell there needn't hold in HSE06.", "The remaining notes are on the crystal's structure and ground state.", "The ground state's moments on protactinium are the spins alone, without the orbital moments that spin–orbit coupling brings. The real moments on protactinium, and their order, may be quite different, or they may vanish."]}, "run_times": {"this_property": ["HSE06 single point with band energies (16 atoms, 16 k-points, bands at 6 k-points, spin-polarised): 19 min on 16 vCPUs (Intel Xeon).", "HSE06 single point with band energies (16 atoms, 16 k-points, bands at 6 k-points, spin-polarised): 8.6 min on 32 vCPUs (Intel Xeon).", "PBEsol+U single point, 3 runs (16 atoms, 6 k-points, spin-polarised): 15 s to 2.1 min each on 4 vCPUs (Intel Xeon), summing to 3.2 min.", "PBEsol+U search for the lowest filling of the orbitals (16 atoms, 6 k-points, spin-polarised, light settings): 5.3 min on 4 vCPUs (Intel Xeon).", "Together these used 10 vCPU-hours."]}}